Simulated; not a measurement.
{"formula": "LiTl2VO4", "space_group": "Cmc2_1", "property": "effective masses", "method": {"name": "r²SCAN without spin–orbit coupling or phonons, as the bare bands' conductivity masses, averaged over each edge's carriers at 300 K", "program": "The DFT code and BoltzTraP2 26.3.1", "known_error": "Without spin–orbit coupling, masses in compounds of Tl, Pb, Bi, Po or At can be far off, and in our tests on two lead chalcogenides were about four times the measured ones or more."}, "notes": ["A carrier's mass is the harmonic mean over directions.", "The distance to the next band is the least at one k-point, among the states within 0.1 eV of the edge.", "Spin–orbit coupling on its heavy atoms can change the masses markedly.", "Coordinates of k are in the reciprocal axes of the conventional cell.", "The remaining notes are on the crystal's structure and ground state.", "In a chromate or an alkali metal's vanadate, the gap in r²SCAN can be too wide, as four were by 15 to 23% in our tests.", "With spin–orbit coupling a gap in r²SCAN is usually too narrow, so it needn't be nearer the real one than the gap without."], "caution": "Some of these results are doubtful; see the notes after them.", "values": {"electron_mass_mₑ": 1.6, "electron_masses_by_direction_mₑ": {"along b": 1.3, "along c": 1.6, "along a": 1.8}, "electron_density_of_states_mass_mₑ": 2.6, "effective_density_of_conduction_states_at_300_K_per_cm3": 1e+20, "conduction_bottom_at": "Γ", "distance_to_the_next_conduction_band_eV": 0.12, "hole_mass_mₑ": 2.3, "hole_masses_by_direction_mₑ": {"along a": 0.93, "along c": 4.5, "along b": 33}, "hole_density_of_states_mass_mₑ": 5.7, "effective_density_of_valence_states_at_300_K_per_cm3": 3.5e+20, "valence_top_at": "zone-boundary point k = (0.5, 0.5, 0)", "distance_to_the_next_valence_band_eV": 0.05}, "structure": {"cell": {"a": 5.831, "b": 11.314, "c": 8.041}, "sites": [["Li", "4a", 0, 0.2177, 0], ["Tl", "4a", 0, 0.0524, 0.4633], ["Tl", "4a", 0, 0.3904, 0.3081], ["V", "4a", 0, 0.3163, 0.7074], ["O", "4a", 0, 0.1685, 0.7539], ["O", "4a", 0, 0.3836, 0.8992], ["O", "8b", 0.2368, 0.3543, 0.5929]], "relaxed_in": "r²SCAN", "starting_structure": "a calculated one from the Open Quantum Materials Database"}, "ground_state": {"method": "r²SCAN", "program": "dft", "energy_above_hull_meV_per_atom": 44, "magnetic_order": "none"}, "notes_on_the_results": {"notes": ["HSE06 puts the conduction bottom near k = (0, 0.84, 0), so the electrons' masses may differ from these.", "HSE06 puts the valence top near k = (0.5, 0, 0), so the holes' masses may differ from these.", "With spin–orbit coupling the conduction bottom is at a point near k = (0.01, 0.7, 0), so the electrons' masses may differ from these."]}, "run_times": {"this_property": ["r²SCAN single point with band energies, 6 runs (16 atoms, 45 k-points): from 6 s (bands at 48 k-points) to 36 s (bands at 320 k-points) on 16 vCPUs (Intel Xeon), summing to 2.4 min.", "BoltzTraP2, band interpolation and Boltzmann transport (16 atoms, 8 bands, 632 irreducible k-points): 25 s on 4 vCPUs (Intel Xeon).", "Together these used 39 vCPU-minutes."]}}